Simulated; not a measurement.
{"series": "Ions by the loss of Br from CBrIX2, in the gas", "what_changes": "the ligand X", "about": "These values are gathered from the members' own records, and the series may have further members that aren't given here. A pair of members is compared in the methods that have both. The methods disagree on it if two put it in opposite orders, each by more than any stated margin, and it's otherwise too close to tell if one is within that margin. Signs are counted likewise. A percentage is null where the mean size is within the margin. Agreement between methods doesn't show that they're right.", "quantities": [{"quantity": "the threshold at 0 K of dissociative attachment, with the electron on what is lost, in eV", "methods_and_checks": ["A threshold is the least energy that an electron has to bring for the parts at rest, with no barrier or resonance calculated, and a negative one means that the step gives out energy. Single points in PySCF, in a triple-zeta basis with diffuse functions (quadruple zeta for CCSD(T)), on ωB97X-D3(BJ) structures, with a shared spin–orbit shift and, unless the value is vertical, zero-point energy. A member may never have been made. Each ion has the lowest form that any start reached. Other isomers weren't searched for, and may lie lower. Thresholds of attachment aren't checked against measurements."], "members": [{"member": "e⁻ + CH2BrI → CH2I + Br⁻ (X = H)", "ωB97M-V": -0.54, "PBE0-D3(BJ)": -0.55, "r²SCAN-D4": -0.72, "B2GP-PLYP-D3(BJ)": -0.54, "CCSD(T)": -0.56}, {"member": "e⁻ + CF2BrI → CF2I + Br⁻ (X = F)", "ωB97M-V": -0.57, "PBE0-D3(BJ)": -0.65, "r²SCAN-D4": -0.75, "B2GP-PLYP-D3(BJ)": -0.63, "CCSD(T)": -0.59}, {"member": "e⁻ + CCl2BrI → CCl2I + Br⁻ (X = Cl)", "ωB97M-V": -1.06, "PBE0-D3(BJ)": -1.14, "r²SCAN-D4": -1.28, "B2GP-PLYP-D3(BJ)": -1.04, "CCSD(T)": -1.04}], "agreement": {"margin": 0.05, "all methods": {"on_each_member's_sign": {"agree": 3, "disagree": 0}, "on_each_pair's_order": {"agree": 2, "disagree": 0, "too_close_to_tell": 1}}, "PBE0-D3(BJ) against ωB97M-V": {"on_each_member's_sign": {"agree": 3, "disagree": 0}, "on_each_pair's_order": {"agree": 2, "disagree": 0, "too_close_to_tell": 1}, "mean_difference": -0.0567, "mean_absolute_difference_as_percent_of_the_mean_size": 7.8, "mean_absolute_difference_in_changes_between_members_as_percent_of_their_mean_size": 13.5}, "r²SCAN-D4 against ωB97M-V": {"on_each_member's_sign": {"agree": 3, "disagree": 0}, "on_each_pair's_order": {"agree": 2, "disagree": 0, "too_close_to_tell": 1}, "mean_difference": -0.193, "mean_absolute_difference_as_percent_of_the_mean_size": 26.7, "mean_absolute_difference_in_changes_between_members_as_percent_of_their_mean_size": 7.7}, "B2GP-PLYP-D3(BJ) against ωB97M-V": {"on_each_member's_sign": {"agree": 3, "disagree": 0}, "on_each_pair's_order": {"agree": 2, "disagree": 0, "too_close_to_tell": 1}, "mean_difference": -0.0133, "mean_absolute_difference_as_percent_of_the_mean_size": 3.7, "mean_absolute_difference_in_changes_between_members_as_percent_of_their_mean_size": 15.4}, "CCSD(T) against ωB97M-V": {"on_each_member's_sign": {"agree": 3, "disagree": 0}, "on_each_pair's_order": {"agree": 2, "disagree": 0, "too_close_to_tell": 1}, "mean_difference": -0.00667, "mean_absolute_difference_as_percent_of_the_mean_size": 2.8, "mean_absolute_difference_in_changes_between_members_as_percent_of_their_mean_size": 7.7}}}, {"quantity": "the threshold at 0 K of dissociative ionisation, in eV", "methods_and_checks": ["A threshold is the least energy that an electron has to bring for the parts at rest, with no barrier or resonance calculated, and a negative one means that the step gives out energy. Single points in PySCF, in a triple-zeta basis with diffuse functions (quadruple zeta for CCSD(T)), on ωB97X-D3(BJ) structures, with a shared spin–orbit shift and, unless the value is vertical, zero-point energy. A member may never have been made. Each ion has the lowest form that any start reached. Other isomers weren't searched for, and may lie lower. The check that follows covers only the members that are marked as within it. On 16 measured thresholds of dissociative ionisation (of halomethanes, three hydrides and three carbonyls), ωB97M-V is off by a mean of 0.25 eV (2.1%), which passes the limit of 3% that was set beforehand, as do its trends."], "members": [{"member": "e⁻ + CH2BrI → CH2I⁺ + Br + 2 e⁻ (X = H)", "note": "It's within the check.", "ωB97M-V": 11.05, "PBE0-D3(BJ)": 11.18, "r²SCAN-D4": 11.13, "B2GP-PLYP-D3(BJ)": 10.99, "CCSD(T)": 10.96}, {"member": "e⁻ + CF2BrI → CF2I⁺ + Br + 2 e⁻ (X = F)", "note": "It's within the check.", "ωB97M-V": 10.68, "PBE0-D3(BJ)": 10.76, "r²SCAN-D4": 10.75, "B2GP-PLYP-D3(BJ)": 10.69, "CCSD(T)": 10.74}, {"member": "e⁻ + CCl2BrI → CCl2I⁺ + Br + 2 e⁻ (X = Cl)", "note": "It's within the check.", "ωB97M-V": 9.96, "PBE0-D3(BJ)": 9.95, "r²SCAN-D4": 9.84, "B2GP-PLYP-D3(BJ)": 9.94, "CCSD(T)": 10.04}], "agreement": {"margin": 0.05, "all methods": {"on_each_member's_sign": {"agree": 3, "disagree": 0}, "on_each_pair's_order": {"agree": 3, "disagree": 0}}, "PBE0-D3(BJ) against ωB97M-V": {"on_each_member's_sign": {"agree": 3, "disagree": 0}, "on_each_pair's_order": {"agree": 3, "disagree": 0}, "mean_difference": 0.0667, "mean_absolute_difference_as_percent_of_the_mean_size": 0.7, "mean_absolute_difference_in_changes_between_members_as_percent_of_their_mean_size": 12.8}, "r²SCAN-D4 against ωB97M-V": {"on_each_member's_sign": {"agree": 3, "disagree": 0}, "on_each_pair's_order": {"agree": 3, "disagree": 0}, "mean_difference": 0.01, "mean_absolute_difference_as_percent_of_the_mean_size": 0.9, "mean_absolute_difference_in_changes_between_members_as_percent_of_their_mean_size": 18.3}, "B2GP-PLYP-D3(BJ) against ωB97M-V": {"on_each_member's_sign": {"agree": 3, "disagree": 0}, "on_each_pair's_order": {"agree": 3, "disagree": 0}, "mean_difference": -0.0233, "mean_absolute_difference_as_percent_of_the_mean_size": 0.3, "mean_absolute_difference_in_changes_between_members_as_percent_of_their_mean_size": 6.4}, "CCSD(T) against ωB97M-V": {"on_each_member's_sign": {"agree": 3, "disagree": 0}, "on_each_pair's_order": {"agree": 3, "disagree": 0}, "mean_difference": 0.0167, "mean_absolute_difference_as_percent_of_the_mean_size": 0.7, "mean_absolute_difference_in_changes_between_members_as_percent_of_their_mean_size": 15.6}}}, {"quantity": "the threshold at 0 K of dissociative attachment, with the electron on what remains, in eV", "methods_and_checks": ["A threshold is the least energy that an electron has to bring for the parts at rest, with no barrier or resonance calculated, and a negative one means that the step gives out energy. Single points in PySCF, in a triple-zeta basis with diffuse functions (quadruple zeta for CCSD(T)), on ωB97X-D3(BJ) structures, with a shared spin–orbit shift and, unless the value is vertical, zero-point energy. A member may never have been made. Each ion has the lowest form that any start reached. Other isomers weren't searched for, and may lie lower. Thresholds of attachment aren't checked against measurements."], "members": [{"member": "e⁻ + CH2BrI → CH2I⁻ + Br (X = H)", "ωB97M-V": 1.57, "PBE0-D3(BJ)": 1.74, "r²SCAN-D4": 1.67, "B2GP-PLYP-D3(BJ)": 1.67, "CCSD(T)": 1.58}, {"member": "e⁻ + CF2BrI → CF2I⁻ + Br (X = F)", "ωB97M-V": 0.11, "PBE0-D3(BJ)": 0.36, "r²SCAN-D4": 0.28, "B2GP-PLYP-D3(BJ)": 0.23, "CCSD(T)": 0.17}, {"member": "e⁻ + CCl2BrI → CCl2I⁻ + Br (X = Cl)", "ωB97M-V": 0.03, "PBE0-D3(BJ)": 0.1, "r²SCAN-D4": -0.06, "B2GP-PLYP-D3(BJ)": 0.09, "CCSD(T)": -0.01}], "agreement": {"margin": 0.05, "all methods": {"on_each_member's_sign": {"agree": 2, "disagree": 1}, "on_each_pair's_order": {"agree": 3, "disagree": 0}}, "PBE0-D3(BJ) against ωB97M-V": {"on_each_member's_sign": {"agree": 2, "disagree": 0, "too_close_to_tell": 1}, "on_each_pair's_order": {"agree": 3, "disagree": 0}, "mean_difference": 0.163, "mean_absolute_difference_as_percent_of_the_mean_size": 28.7, "mean_absolute_difference_in_changes_between_members_as_percent_of_their_mean_size": 11.7}, "r²SCAN-D4 against ωB97M-V": {"on_each_member's_sign": {"agree": 2, "disagree": 0, "too_close_to_tell": 1}, "on_each_pair's_order": {"agree": 3, "disagree": 0}, "mean_difference": 0.06, "mean_absolute_difference_as_percent_of_the_mean_size": 21.1, "mean_absolute_difference_in_changes_between_members_as_percent_of_their_mean_size": 16.9}, "B2GP-PLYP-D3(BJ) against ωB97M-V": {"on_each_member's_sign": {"agree": 2, "disagree": 0, "too_close_to_tell": 1}, "on_each_pair's_order": {"agree": 3, "disagree": 0}, "mean_difference": 0.0933, "mean_absolute_difference_as_percent_of_the_mean_size": 16.4, "mean_absolute_difference_in_changes_between_members_as_percent_of_their_mean_size": 3.9}, "CCSD(T) against ωB97M-V": {"on_each_member's_sign": {"agree": 2, "disagree": 0, "too_close_to_tell": 1}, "on_each_pair's_order": {"agree": 3, "disagree": 0}, "mean_difference": 0.01, "mean_absolute_difference_as_percent_of_the_mean_size": 6.4, "mean_absolute_difference_in_changes_between_members_as_percent_of_their_mean_size": 6.5}}}]}